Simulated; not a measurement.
{"formula": "La2RhIr3Sb4", "space_group": "P-4m2", "property": "Bader charges", "method": {"name": "r²SCAN, with Bader's analysis of the density", "program": "our DFT code", "known_error": "In our tests on over 100 crystals, our DFT code's and VASP's mean charges of an element differed by 0.01 e in the median, and by about 0.3 e at most, in perchlorates, where our DFT code's match a calculation with all the electrons."}, "notes": ["Sites are numbered by element in the order of the structure's list, and are given only where an element's atoms differ by 0.05 e or more.", "A Bader charge is not an oxidation state: in a salt it's usually smaller, and in an alloy it also counts how the atoms share the space.", "Our own script averages the atoms' charges, and gives any maximum of the density on a bond between two like atoms of a non-metal or metalloid to those atoms.", "Electrons between the atoms, as in an electride, count as an atom's unless the density has a maximum there.", "The values leave out spin–orbit coupling.", "The remaining notes are on the crystal's structure and ground state.", "The magnetic orders were compared without spin–orbit coupling, which is strong on Rh, and can change which is lowest."], "caution": "The crystal's structure or ground state is in some doubt; see the notes after the results.", "values": {"mean_charges_e": {"La": 1.62, "Rh": -0.62, "Ir": -1.24, "Sb": 0.27}, "charges_of_unlike_sites_e": {"Ir1": -1.04, "Ir2": -1.33, "Sb1": 0.38, "Sb2": 0.37, "Sb3": 0.17}, "mean_basin_volumes_Å3": {"La": 22.1, "Rh": 20.5, "Ir": 23.9, "Sb": 20.7}}, "structure": {"cell": {"a": 4.585, "c": 10.428}, "sites": [["La", "2g", 0, 0.5, 0.2478], ["Rh", "1a", 0, 0, 0], ["Ir", "1b", 0.5, 0.5, 0], ["Ir", "2g", 0, 0.5, 0.6202], ["Sb", "1c", 0.5, 0.5, 0.5], ["Sb", "1d", 0, 0, 0.5], ["Sb", "2g", 0, 0.5, 0.8695]], "relaxed_in": "r²SCAN", "starting_structure": "a calculated one from the Alexandria database"}, "ground_state": {"method": "r²SCAN", "program": "our DFT code", "energy_above_hull_meV_per_atom": 6, "magnetic_order": "antiferromagnetic", "kind_of_order_is_decided_in_this_method": false}, "notes_on_the_results": {"notes": ["The remaining notes are on the crystal's structure and ground state.", "The magnetic order is undecided, since the lowest states are too close to rank with confidence. DFT often gives a metal weak moments that the real one lacks, so this one's may not be real."]}, "run_times": {"this_property": ["Our DFT code, r²SCAN single point with Bader charges (20 atoms, 256 k-points, spin-polarised): 99 s on 16 vCPUs (AMD EPYC)."]}}